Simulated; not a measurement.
{"formula": "BaIrBi2", "space_group": "Cmcm", "property": "plasma frequency and Fermi velocity", "method": {"name": "r²SCAN+rVV10", "program": "The DFT code and BoltzTraP2 26.3.1", "known_error": "In our tests on 28 metals, its plasma frequencies missed the measured ones by 13% in the median and were mostly too high, most of all in the magnets Fe and FeSn, at 1.7 and 2.6 times the measured."}, "notes": ["BoltzTraP2 interpolated the bands from 417 irreducible k-points. The sums over the Fermi surface are at 300 K, without spin–orbit coupling. The plasma frequency is Drude's, unscreened. All electrons are taken to have one mean free path λ, which isn't calculated. Correlations that make electrons heavier are left out."], "structure": {"cell": {"a": 4.971, "b": 19.22, "c": 4.973}, "sites": [["Ba", "4c", 0, 0.1098, 0.25], ["Ir", "4c", 0, 0.3122, 0.25], ["Bi", "4c", 0, 0.4503, 0.25], ["Bi", "4c", 0, 0.7502, 0.25]], "relaxed_in": "r²SCAN+rVV10", "starting_structure": "a calculated one from the Alexandria database"}, "values": {"plasma_frequency_eV": 2.99, "rms_fermi_velocity_1e5_m_per_s": 4.64, "resistivity_times_mean_free_path_1e-16_ohm_m2": 29.5, "lowest_plasma_frequency_eV": 1.81, "highest_plasma_frequency_eV": 3.89, "resistivity_times_mean_free_path_along_best_axis_1e-16_ohm_m2": 19.5, "resistivity_times_mean_free_path_along_worst_axis_1e-16_ohm_m2": 59.7}, "ground_state": {"method": "r²SCAN+rVV10", "program": "dft", "energy_above_hull_meV_per_atom": 93, "magnetic_order": "none"}, "notes_on_the_results": {"notes": ["The plasma frequency is 3.89 eV along a, 2.89 along c and 1.81 along b, with a root mean square of 2.99. On their own k-mesh, these sums have 0.47 states per eV and atom at the Fermi level.", "The resistivity times λ is 19.5 × 10⁻¹⁶ Ω m² along a, 29.8 along c and 59.7 along b, with a harmonic mean of 29.5."]}, "run_times": {"this_property": ["r²SCAN+rVV10 single point with band energies, 5 runs (8 atoms, 216 k-points): from 7 s (bands at 190 k-points) to 26 s (bands at 417 k-points) on 16 vCPUs, summing to 83 s.", "BoltzTraP2, band interpolation and Boltzmann transport, 3 runs (8 atoms, 5 bands): from 3 s (65 irreducible k-points) to 4 s (417 irreducible k-points) on 4 vCPUs (AMD EPYC), summing to 10 s.", "Together these used 23 vCPU-minutes."]}}